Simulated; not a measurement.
{"formula": "PrCr2B6", "space_group": "Immm", "property": "phonon-limited electrical resistivity", "method": {"name": "An attempt at harmonic phonons and their coupling to the electrons by linear response in r²SCAN, without spin–orbit coupling, and then at the Boltzmann equation, whose result our own script scales to the converged plasma energy", "program": "our DFT code", "known_error": "In our tests it gave 0.35 to 1.6 times the measured resistivities of 37 compounds, and typically 0.85 times, but no crystal in those tests has 4f moments."}, "notes": ["The 4f moments of Pr, which would scatter the carriers too, are left out.", "The remaining notes are on the crystal's structure and ground state.", "Pr is calculated as trivalent, with its 4f electrons held in the core, so their moment and levels are left out. Its PAW file is pslibrary's, regenerated with an added f projector that was set by agreement with VASP.", "r²SCAN puts the magnetic metals Cr, Fe and Co too low in energy beside many of their compounds, so one that has been made can seem unstable, most of all where that element is among its competing phases.", "r²SCAN can give a metal moments that are too large, or that the real one lacks, and can choose the wrong order."], "caution": "Some of these results are doubtful; see the notes after them.", "values": {"resistivity_300K_microohm_cm": null}, "structure": {"cell": {"a": 3.126, "b": 6.643, "c": 8.335}, "sites": [["Pr", "2a", 0, 0, 0], ["Cr", "4j", 0.5, 0, 0.3453], ["B", "4h", 0, 0.1374, 0.5], ["B", "8l", 0, 0.2337, 0.3022]], "relaxed_in": "r²SCAN", "starting_structure": "a calculated one from the Materials Project"}, "ground_state": {"method": "r²SCAN", "program": "our DFT code", "energy_above_hull_meV_per_atom": 27, "magnetic_order_without_4f_moments": "antiferromagnetic"}, "notes_on_the_results": {"notes": ["No value is given. The ground state has moments, which a run in PBEsol didn't keep, and this calculation is of the crystal without them.", "The run's numbers follow all the same. They may be far off.", "Our DFT code relaxed the crystal again in r²SCAN, where its volume is 1.5% smaller. Linear response gave its harmonic phonons and their coupling to the electrons, on a mesh that stands for a supercell 13 Å wide. The electrons' smearing of 0.4 eV, with which the phonons were calculated, can hide a weak charge-density wave. For the sums over the Fermi surface, the phonons and their coupling were interpolated onto a much denser mesh.", "By the Boltzmann equation, phonons give a perfect crystal 19.4 μΩ cm at 300 K, as the inverse of its mean conductivity. It is 16.1 along a, 27.0 along b and 18.0 along c.", "Carriers, in r²SCAN: a plasma energy of 4.20 eV, 0.47 states per eV per atom at the Fermi level, and a root mean square speed of 0.37 × 10⁶ m/s. The plasma energy is a root mean square over directions. It is 4.64 along a, 3.61 along b and 4.28 along c. The density of states is averaged over much less than 0.1 eV, and a mean over that range differs from it.", "Scattering: λ = 0.39, and λ_tr = 0.42 with each collision counted by how much it turns the current. Half of λ_tr comes from phonons under 39.5 meV. The lifetime, by Drude's formula, is 14.3 fs.", "In μΩ cm, the resistivity is 1207 λ_tr over the square of the plasma energy in eV, times 0.74 for how fully 300 K excites the phonons, and times 0.91 for the rest: the current favours the states that scatter least, and the bands change within kT of the Fermi level. With only the temperature and the phonons' excitation changed, as in Ziman's formula, it rises by 0.501% per K at 300 K, and falls to 0.99 μΩ cm at 77 K, where that formula errs high. Half of the resistivity at 77 K comes from phonons under 25.4 meV.", "The mean free path, weighted by the current, is 6.85 nm. A square wire 8 nm wide along a, the best of three directions at right angles, would have 26.6 μΩ cm, if its walls scatter every electron diffusely. Wires in other directions may differ: in our two tests on cubic metals, they gave up to 7% more in NiAl, and about twice as much in ReO₃.", "By Drude's formula, the resistivity is scaled from the plasma energy on the Fermi surface's mesh to the converged one. The mean free path isn't scaled, and its change with the mesh isn't given. With an eighth of the points on the mesh for the Fermi surface, the resistivity comes out within 1%, and the wire's differs by under 1%. The density of states on the mesh for the Fermi surface is 3% above the converged one, so λ is probably about as much too high. The figure that is given for the states at the Fermi level is the converged one, and not the mesh's. The phonons' own mesh wasn't refined."]}, "run_times": {"this_property": ["Our DFT code, r²SCAN single point, 2 runs (9 atoms): 3 s (135 k-points) and 18 s (1,152 k-points) on 4 vCPUs.", "Our DFT code, r²SCAN relaxation (9 atoms, 432 k-points, 6 steps): 7 s on 16 vCPUs (Intel Xeon).", "Our DFT code, r²SCAN DFPT electron–phonon coupling with its ground state, Boltzmann resistivity and Eliashberg equations (9 atoms, 648 k-points, 24-point q-mesh, 8,232-point fine k- and q-mesh): 27 min on 60 vCPUs (Intel Xeon).", "Together these used 27 vCPU-hours."]}}